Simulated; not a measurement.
{"formula": "ScOF", "space_group": "Pnma", "property": "relaxed structure and formation energy", "method": {"name": "r²SCAN", "program": "dft", "known_error": "On oxides and halides in our tests, it missed measured formation enthalpies by 0.07 eV per atom and volumes by 1% on average. Its competing phases and elements may have used any of our builds. Put on one zero, their energies agreed within 0.13 meV per atom in nine of ten, but about one magnetic run in fifty ended in another state."}, "notes": ["A learned potential took the relaxation's first steps, and DFT finished it. No distortion of lower symmetry was looked for, except any that an order of spins or orbitals brings, so the crystal may be unstable against one.", "The hull is built from a list of measured and predicted phases of these elements, in the same method. Most of those were relaxed by a learned potential and then loosely by DFT, which in a few left the potential's cell as it was.", "In our tests the cohesive energies of 22 transition metals missed by 0.4 eV per atom on average, and a compound carries its elements' errors in proportion.", "The formation energy is relative to hcp Sc (ferromagnetic in r²SCAN, unlike the real metal; the moments lower that metal by about 40 meV per Sc atom), O₂ molecules and F₂ molecules.", "The gap in r²SCAN is typically 20 to 30% too narrow, by our tests."], "values": {"formation_energy_eV_per_atom": -4.039, "energy_above_hull_meV_per_atom": 38, "cohesive_energy_eV_per_atom": 6.62, "band_gap_eV": 5.5, "gap_is_direct": false, "least_direct_gap_eV": 5.64, "density_g_per_cm3": 3.98, "volume_Å3_per_atom": 11.12, "magnetic_order": "none", "dimensions_of_bonding": 3, "is_polar": false, "nearest_neighbours_Å": {"Sc–O": 2.1, "Sc–F": 2.14}, "neighbours": {"Sc": "4 O (1 at 2.10, 1 at 2.11 and 2 at 2.12 Å) and 3 F (1 at 2.14 and 2 at 2.20 Å)", "O": "4 Sc (1 at 2.10, 1 at 2.11 and 2 at 2.12 Å)", "F": "3 Sc (1 at 2.14 and 2 at 2.20 Å)"}, "shortest_distances_of_other_pairs_Å": {"Sc–Sc": 3.23}, "lowest_mixture_of_other_formulas": [{"formula": "Sc3O2F5", "space_group": "Pnma", "share_of_atoms": 0.667, "formation_energy_eV_per_atom": -4.145, "structure_is_by_analogy": true}, {"formula": "Sc2O3", "space_group": "Ia-3", "share_of_atoms": 0.333, "formation_energy_eV_per_atom": -3.857, "structure_is_from": "the Materials Project"}], "energy_above_that_mixture_meV_per_atom": 10}, "measured": ["Measured on ScOF (P21/c): volume 11.46 Å³/atom (diffraction)."], "structure": {"cell": {"a": 7.25, "b": 3.412, "c": 5.394}, "sites": [["Sc", "4c", 0.1608, 0.25, 0.1336], ["O", "4c", 0.3718, 0.25, 0.4033], ["F", "4c", 0.3889, 0.25, 0.8814]], "relaxed_in": "r²SCAN", "before_relaxation": {"source": "a calculated one from the Open Quantum Materials Database", "space_group": "Pnma", "cell": {"a": 7.202, "b": 3.425, "c": 5.288}, "sites": [["Sc", "4c", 0.16, 0.25, 0.1355], ["O", "4c", 0.3709, 0.25, 0.4044], ["F", "4c", 0.3923, 0.25, 0.8858]]}}, "notes_on_the_results": {"notes": ["Through its 4 O and 3 F, Sc shares edges with 8 Sc, and corners with 2 Sc.", "The crystal lies 38 meV per atom above another structure of this formula, one from the Materials Project in space group P2_1/c. That structure has a formation energy of −4.077 eV per atom and 11.4 Å³ per atom, and is listed with 12 atoms in its primitive cell. On its own mesh of k-points, that structure's gap is 5.1 eV in r²SCAN.", "No moments survive from a start with parallel spins.", "The band gap is indirect, from Γ to a point near k = (0, 0.3, 0). The least direct gap lies at a point near k = (0, 0.25, 0). Here k is in the reciprocal axes of the conventional cell."]}, "run_times": {"relaxation_and_ground_state": ["The learned potential PET-MAD, first guess at the structure, which DFT may not use (12 atoms): 17 s on 4 vCPUs (AMD EPYC).", "r²SCAN single point, 2 runs (12 atoms): 11 s (280 k-points) and 13 s (80 k-points, spin-polarised) on 4 vCPUs (Intel Xeon).", "r²SCAN relaxation (12 atoms, 80 k-points, 5 steps): 13 s on 4 vCPUs (Intel Xeon).", "r²SCAN single point with band energies, 3 runs (12 atoms, 80 k-points): from 7 s (bands at 25 k-points) to 11 s (bands at 105 k-points) on 4 vCPUs (Intel Xeon), summing to 25 s.", "Together these used 5.3 vCPU-minutes."]}}